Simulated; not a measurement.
{"reaction": "SnH2Et2 → SnHEt2 + H", "what": "Loss of H from diethyldihydridotin as a radical, in the gas", "ligands": {"Et": "ethyl"}, "about": "Each species is calculated as one uncharged molecule in vacuum, in its lowest form found, whatever its form in a real solid, liquid or vapour. Molecules are chosen to fill series, and some have never been made.", "series": ["Loss of H from MH2Et2 as a radical, in the gas", "Loss of H from SnH2Z2 as a radical, in the gas", "Loss of H from SnHₙEt₄₋ₙ as a radical, in the gas"], "method": {"program": "The DFT code, in Gaussian basis sets, with all electrons and scalar relativity (X2C).", "structures": "Shapes, conformers and spins were searched with the learned potential OrbMol-v2. The lowest few of each spin were then relaxed in PBE0-D3(BJ), which also gave the harmonic vibrations. That used x2c-TZVPPall on C and H, and the energies' basis on other atoms.", "energies": "Single points on those structures, each with a search for lower electronic states, in x2c-TZVPPall (quadruple zeta from K on) with added diffuse functions, and with no counterpoise correction. Open shells are unrestricted, and so is a singlet where that lowers it. Each species has the spin that is lowest in ωB97M-V, which is the main method. ωB97M(2) is a double hybrid.", "CCSD(T)": "On restricted Hartree–Fock orbitals, in x2c-TZVPPall, plus MP2's change on going to x2c-QZVPPall with added diffuse functions. Hf to Hg instead have cc-pwCVTZ-PP and cc-pwCVQZ-PP, with core potentials. The valence is correlated, with any shells just under it, and the rest is frozen. It isn't extrapolated to a complete basis.", "thermal_terms": "An ideal gas at 1 bar, of rigid rotors with PBE0-D3(BJ)'s unscaled harmonic vibrations. The entropy of modes under about 100 cm⁻¹ is damped by Grimme's formula. Only one conformer counts, so entropies and free energies of floppy molecules are rough. All the methods share these terms, and the spin–orbit shift.", "charges_and_bond_orders": "Intrinsic charges and spin populations come from the DFT code's own form of intrinsic atomic orbitals, and bond orders are Wiberg–Mayer indices in similar orbitals.", "spin_orbit_coupling": "Its shift is that of self-consistent two-component PBE0, in a triple-zeta basis with spin–orbit core potentials on heavy atoms. A light degenerate radical has its first-order lowering instead, and a free F, Cl or Br atom has its hydride's shift plus that lowering (an atom's from the DFT code's built-in PBE atom)."}, "check_against_measurements": "On 36 measured main-group bond enthalpies (nearly all to H, halogens or alkyls, and none of them to Ga or In), ωB97M-V is off by a mean of 10 kJ/mol (3.1%), and passes the marks that were set beforehand. Its changes between like molecules are 18% off, and 40 of the 40 clear ones have the right sign. The other methods' mean errors are PBE0-D3(BJ) 4.7% on 39, r²SCAN-D4 5.4% on 39, ωB97M(2) 3.3%, CCSD(T) 3.3% on 38. Cases that the two ωB97M functionals were probably fitted to don't count for those.", "check_of_the_search": "Of 139 random reactions that were searched again, with 2.5 times the effort and other random starts, 0 of 263 species and 2 of 32 saddles came out over 4 kJ/mol lower. The largest fall in a barrier was 41 kJ/mol (13%). The reaction enthalpies moved by a mean of 0.1 kJ/mol (0.04%). That leaves out 1 whose repeat hadn't ended.", "products_less_reactants": {"enthalpy_at_298_K_kJ_per_mol": {"ωB97M-V": 317.7, "PBE0-D3(BJ)": 305.5, "r²SCAN-D4": 304.9, "ωB97M(2)": 319.6, "CCSD(T)": 319.8}, "agreement": "The 5 values agree on its sign. They span 15 kJ/mol, or 5% of ωB97M-V's.", "its_parts_kJ_per_mol": {"ωB97M-V electronic energy": 333.0, "spin–orbit shift": -0.3, "PBE0-D3(BJ) zero-point energy": -20.5, "heating to 298 K": 5.4}, "PBE0-D3(BJ)_entropy_at_298_K_J_per_mol_K": 122, "ωB97M-V_Gibbs_energy_at_1_bar_kJ_per_mol": {"298 K": 281, "500 K": 256, "700 K": 230}, "D3(BJ)_dispersion's_part_of_PBE0's_value_kJ_per_mol": 1.1}, "the_broken_bond_in_PBE0-D3(BJ)": {"ligand": "H", "distances_Å": {"Sn–H": 1.719}, "bond_order": 0.93, "relaxed_force_constant_N_per_m": 210, "ligand's_intrinsic_charge_e": -0.16, "ligand's_Bader_charge_e": -0.37, "electronic_energy_to_part_the_unrelaxed_fragments_kJ_per_mol": 321, "their_relaxation_afterwards_kJ_per_mol": {"the rest": -1, "the ligand": 0}}, "ceilings_on_the_rate": {"method": "A rough ceiling, as no path was searched: the equilibrium constant, times the rate at which the two products would rejoin if every collision of hard spheres 5 Å across did so, and at most kT/h. A barrier to rejoining, a change of spin or the need to line up makes the real rate lower, perhaps by powers of ten. It's the forward rate alone, in the high-pressure limit, so a small molecule at a reactor's pressure can be far slower, and a surface far faster. The rates aren't checked against measurements, and an error of 10 kJ/mol changes one 8-fold at 300 °C. The methods share their entropies, whose error can be tenfold too, and isn't in the spread.", "200 °C": {"log10_of_the_rate_per_s": {"ωB97M-V": -18.0, "PBE0-D3(BJ)": -16.7, "r²SCAN-D4": -16.6, "ωB97M(2)": -18.3, "CCSD(T)": -18.3}, "spread_across_methods_in_powers_of_ten": 1.6, "in_ωB97M-V": {"set_by": "the products' parting", "ΔH_kJ_per_mol": 320, "log10_of_the_prefactor_of_exp(−ΔH/RT)_per_s": 17.2}}, "300 °C": {"log10_of_the_rate_per_s": {"ωB97M-V": -11.9, "PBE0-D3(BJ)": -10.8, "r²SCAN-D4": -10.8, "ωB97M(2)": -12.1, "CCSD(T)": -12.1}, "spread_across_methods_in_powers_of_ten": 1.4, "in_ωB97M-V": {"set_by": "the products' parting", "ΔH_kJ_per_mol": 320, "log10_of_the_prefactor_of_exp(−ΔH/RT)_per_s": 17.3}}, "400 °C": {"log10_of_the_rate_per_s": {"ωB97M-V": -7.6, "PBE0-D3(BJ)": -6.7, "r²SCAN-D4": -6.6, "ωB97M(2)": -7.8, "CCSD(T)": -7.8}, "spread_across_methods_in_powers_of_ten": 1.2, "in_ωB97M-V": {"set_by": "the products' parting", "ΔH_kJ_per_mol": 321, "log10_of_the_prefactor_of_exp(−ΔH/RT)_per_s": 17.3}}}, "species": [{"species": "SnH2Et2", "name": "diethyldihydridotin", "formula": "C4H12Sn", "spin": "singlet", "starts_relaxed": {"by the learned potential": 32, "by DFT, until clearly higher": 3}, "in_PBE0-D3(BJ)": {"bonds_to_the_centre": [{"ligand": "H", "count": 2, "distances_Å": {"Sn–H": 1.719}, "bond_order": 0.93, "relaxed_force_constant_N_per_m": 210, "ligand's_intrinsic_charge_e": -0.16}, {"ligand": "Et", "count": 2, "distances_Å": {"Sn–C": 2.156}, "bond_order": 0.89, "relaxed_force_constant_N_per_m": 205, "ligand's_intrinsic_charge_e": -0.25}], "angles_degrees": {"C–Sn–C": [108], "C–Sn–H": [110], "H–Sn–H": [109]}, "centre's_charge_e": {"intrinsic": 0.82, "Bader": 1.46}, "dipole_moment_D": 0.89, "highest_filled_level_eV": -7.36, "orbital_gap_eV": 7.13, "zero_point_energy_kJ_per_mol": 376.2, "entropy_at_298_K_J_per_mol_K": 389, "strongest_harmonic_infrared_bands_[cm⁻¹,km/mol]": [[564, 125], [688, 128], [711, 80], [1899, 401], [3033, 77]], "atoms_Å": "Sn 0.000 0.000 0.000; H -1.367 0.032 -1.042; H -0.331 0.969 1.380; C 1.714 -2.124 1.423; C 0.426 -2.021 0.619; H 1.927 -3.156 1.715; H 2.575 -1.765 0.855; H 1.665 -1.532 2.341; H -0.427 -2.387 1.193; H 0.480 -2.632 -0.285; C 2.168 -0.174 -2.177; C 1.729 0.747 -1.048; H 1.385 -0.289 -2.931; H 2.411 -1.175 -1.811; H 3.056 0.207 -2.688; H 2.527 0.869 -0.312; H 1.494 1.745 -1.423"}}, {"species": "SnHEt2", "name": "diethylhydridotin", "formula": "C4H11Sn", "spin": "doublet", "⟨S²⟩_in_ωB97M-V": 0.752, "starts_relaxed": {"by the learned potential": 32, "by DFT, until clearly higher": 3}, "in_PBE0-D3(BJ)": {"bonds_to_the_centre": [{"ligand": "H", "count": 1, "distances_Å": {"Sn–H": 1.737}, "bond_order": 0.93, "relaxed_force_constant_N_per_m": 190, "ligand's_intrinsic_charge_e": -0.15}, {"ligand": "Et", "count": 2, "distances_Å": {"Sn–C": 2.176}, "bond_order": 0.9, "relaxed_force_constant_N_per_m": 184, "ligand's_intrinsic_charge_e": -0.24}], "angles_degrees": {"C–Sn–C": [107], "C–Sn–H": [108]}, "centre's_charge_e": {"intrinsic": 0.63, "Bader": 1.05}, "centre's_intrinsic_spin_population": 0.84, "dipole_moment_D": 0.93, "highest_filled_level_eV": -5.44, "orbital_gap_eV": 2.9, "zero_point_energy_kJ_per_mol": 355.7, "entropy_at_298_K_J_per_mol_K": 397, "strongest_harmonic_infrared_bands_[cm⁻¹,km/mol]": [[538, 70], [687, 33], [1809, 262], [3030, 82], [3093, 48]], "atoms_Å": "Sn 0.000 0.000 0.000; H -1.623 -0.336 0.519; C 1.560 2.589 -0.715; C 0.134 2.114 -0.499; H 1.601 3.665 -0.909; H 2.026 2.088 -1.566; H 2.189 2.395 0.157; H -0.487 2.296 -1.377; H -0.337 2.640 0.337; C 1.040 0.664 2.815; C 1.319 -0.333 1.699; H 0.014 0.585 3.183; H 1.704 0.501 3.670; H 1.188 1.695 2.486; H 1.174 -1.361 2.035; H 2.347 -0.253 1.342"}}, {"species": "H", "name": "hydrogen atom", "formula": "H", "smiles": "[H]", "spin": "doublet", "⟨S²⟩_in_ωB97M-V": 0.75}], "run_times": ["search over shapes, conformers and spins, with the learned potential OrbMol-v2, 2 runs (16 to 17 atoms): 113 to 125 s each on 4 vCPUs (AMD EPYC).", "PBE0-D3(BJ) relaxations and vibrations, in the DFT code, 2 runs (16 to 17 atoms): 221 to 228 s each on 8 vCPUs (AMD EPYC).", "single points in four functionals, with PBE0's charges and bond orders, in the DFT code, 2 runs (16 to 17 atoms): 69 to 119 s each on 8 vCPUs (AMD EPYC).", "PBE0-D3(BJ) relaxations and vibrations, in the DFT code (1 atoms): 4 s on 4 vCPUs (Intel Xeon).", "single points in four functionals, with PBE0's charges and bond orders, in the DFT code (1 atoms): 7 s on 4 vCPUs (Intel Xeon).", "PBE0 single points without and with spin–orbit coupling, in the DFT code, 3 runs (1 to 17 atoms): 3 to 45 s each on 4 vCPUs (AMD EPYC).", "CCSD(T) in a triple-zeta basis, and MP2 in a quadruple-zeta one, in the DFT code, 2 runs (16 to 17 atoms): 112 to 422 s each on 16 vCPUs (AMD EPYC).", "CCSD(T) in a triple-zeta basis, and MP2 in a quadruple-zeta one, in the DFT code (1 atoms): 2 s on 4 vCPUs (AMD EPYC).", "PBE0-D3(BJ) single points of the two unrelaxed fragments, in the DFT code (16 atoms): 8 s on 4 vCPUs (AMD EPYC)."]}